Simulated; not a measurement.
{"formula": "Ni2(TeO3)Cl2", "space_group": "P2_1/m", "property": "electric field gradients and quadrupole couplings", "method": {"name": "r²SCAN+U+rVV10 (U = 2.4 eV on Ni)", "program": "our DFT code", "known_error": "In our tests on 74 crystals, none a known magnet or with a U, 83 quadrupole couplings lay typically 10% from the measured ones, but small ones can be far off, and in four salts with nearly degenerate d orbitals Fe's Mössbauer splittings were mostly 1.6 to 3 times too large."}, "notes": ["The gradients are for atoms at rest. Vzz is the tensor's principal value of largest size. A coupling is the size of eQVzz/h, for the isotope's tabulated quadrupole moment Q (Stone, IAEA, INDC(NDS)-0833, 2021). A site's number counts its element's sites in the structure's order.", "Spin–orbit coupling is left out, which can move the gradients at and beside Te. In our tests it moved some heavy elements' by next to nothing, and Bi's in Bi₂Se₃ by over half.", "The gradients are those of the magnetic state, whose order, uneven filling of the orbitals or slight distortion can give a site a gradient or an asymmetry that the structure's symmetry forbids. Where it makes a site's atoms differ, the largest is given. An NQR line leaves out the hyperfine field of that order, which would split it.", "The remaining notes are on the crystal's structure and ground state.", "In our tests on oxides of divalent Mn or Ni, the gap in r²SCAN with a U was mostly too narrow, by up to 1.8 eV.", "r²SCAN+U+rVV10 can choose the wrong magnetic order, or give one to a crystal that really has none."], "caution": "Some of these results are doubtful; see the notes after them.", "structure": {"cell": {"a": 5.025, "b": 6.65, "c": 8.026, "beta": 106.1}, "sites": [["Ni", "2a", 0, 0, 0], ["Ni", "2e", 0.2693, 0.25, 0.8014], ["Te", "2e", 0.6072, 0.25, 0.2583], ["Cl", "2e", 0.1646, 0.25, 0.5013], ["Cl", "2e", 0.7466, 0.25, 0.7937], ["O", "2e", 0.2611, 0.25, 0.0696], ["O", "4f", 0.2381, 0.541, 0.8387]], "relaxed_in": "r²SCAN+U+rVV10 (U = 2.4 eV on Ni)", "starting_structure": "a calculated one from the Open Quantum Materials Database"}, "values": {"sites": {"Ni1": {"Vzz_1e21_V_per_m2": 6.0, "asymmetry": 0.6, "isotope": "61Ni", "quadrupole_coupling_size_MHz": 23.5, "highest_NQR_line_MHz": 12.4}, "Ni2": {"Vzz_1e21_V_per_m2": 10.0, "asymmetry": 0.68, "isotope": "61Ni", "quadrupole_coupling_size_MHz": 39.2, "highest_NQR_line_MHz": 21.1}, "Te": {"Vzz_1e21_V_per_m2": -46.0, "asymmetry": 0.11}, "Cl1": {"Vzz_1e21_V_per_m2": 9.3, "asymmetry": 0.5, "Vzz_axis": "towards a neighbouring Ni", "isotope": "35Cl", "quadrupole_coupling_size_MHz": 18.4, "highest_NQR_line_MHz": 9.57}, "Cl2": {"Vzz_1e21_V_per_m2": 6.39, "asymmetry": 0.97, "Vzz_axis": "towards a neighbouring Ni", "isotope": "35Cl", "quadrupole_coupling_size_MHz": 12.6, "highest_NQR_line_MHz": 7.22}, "O1": {"Vzz_1e21_V_per_m2": 8.2, "asymmetry": 0.41, "isotope": "17O", "quadrupole_coupling_size_MHz": 5.08, "highest_NQR_line_MHz": 1.48}, "O2": {"Vzz_1e21_V_per_m2": 11.9, "asymmetry": 0.76, "isotope": "17O", "quadrupole_coupling_size_MHz": 7.35, "highest_NQR_line_MHz": 2.02}}}, "ground_state": {"method": "r²SCAN+U+rVV10", "program": "our DFT code", "energy_above_hull_meV_per_atom": 18, "magnetic_order": "antiferromagnetic"}, "notes_on_the_results": {"notes": ["By Löwdin's projections, Cl1's p orbital along the axis of Vzz holds 1.77 electrons, and the two across it 1.93 each on average; Cl2's p orbital along the axis of Vzz holds 1.80 electrons, and the two across it 1.88 each on average. These counts move charge from anions to cations, so they compare only between sites with like neighbours, and to about 0.03 electron. In our tests an imbalance of under 0.2 electron followed the gradient poorly.", "The gradient at Ni1 and Ni2 is less sure than the known error says. In our repeats of gradients over 0.3 × 10²¹ V/m² that passed our other checks, our DFT code's and VASP's sizes differed by over a quarter at 17 of 48 sites of Ni and 12 of 44 of Ir, against 4% of all others.", "Where the asymmetry is near 1, Vzz's sign and axis say little."]}, "run_times": {"this_property": ["Our DFT code, r²SCAN+U+rVV10 single point with electric field gradients (32 atoms, 72 k-points, spin-polarised): 98 s on 16 vCPUs (Intel Xeon).", "Our DFT code, r²SCAN+U+rVV10 single point (32 atoms, 72 k-points, spin-polarised): 2.6 min on 16 vCPUs (Intel Xeon).", "Together these used 68 vCPU-minutes."]}}